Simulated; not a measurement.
{"step": "Ru(dmbd)(CO)3* → Ru(dmbd)(CO)2* + CO*", "covered_by": "CO*, 10 in the cell, or 5.9 a nm²", "abbreviations": {"dmbd": "2,3-dimethylbutadiene, C6H10"}, "face": "Ru(10-15)", "about": "Part of a network of reactions for the thermal atomic layer deposition of Ru on itself. The slab was cut from the crystal at rev-vdW-DF2's lattice (a = 2.711, c = 4.276 Å), and is 7.2 Å thick, with its lowest 50% of atoms held. It has narrow (0001) terraces, between steps of both close-packed sorts. In rev-vdW-DF2's tests of this slab with Cl, CO and an adatom, a finer k-mesh than the energies' moved an energy of adsorption by up to 0.01 eV (0.6%), a wider cell (where the site was the same) by 0.01 eV (0.6%), and more held layers by 0.13 eV (7.0%), where the percentages are of those energies' mean size.", "method": "Plane-wave PAW DFT in our DFT code. rev-vdW-DF2 made the structures and vibrations, from starts that learned potentials proposed, and r²SCAN+rVV10, optB88-vdW and RPBE are single points on those structures. optB88-vdW is close kin to rev-vdW-DF2, so their agreement shows little. RPBE has no dispersion, so it binds large fragments too weakly, to the slab and to each other. A star marks what is adsorbed. Energies are electronic, with no zero-point energy unless they say so. PET-MAD ran with D3 dispersion. The slab is Ru100, with its lowest 50 atoms held, in a cell of 1.69 nm² by 25 Å, with a dipole correction. Its k-mesh is 2×2 shifted for structures and 2×2 shifted for energies, which are extrapolated from a Gaussian smearing of 0.2 eV. Each energy had a search for lower electronic states. rev-vdW-DF2's also tested for a magnet, and the other methods have spin only where it found one. In a bond or a structure the slab's atoms are marked (s) and the layer's (l), and z is from the slab's highest atom under the layer alone. Atoms count as bonded within 1.22 times the sum of their covalent radii plus 0.1 Å, and hollows of different stacking aren't told apart. Wavenumbers are with the slab held still, so by the reduced mass the stretch of a bond to one of its atoms is too low, by up to about half where that atom is much the lighter. The layer is held still too, so the stretch of a heavy atom's bond to one of its light atoms can be several times too low. The layer's copies are spectators, and whatever the equation names is added to them. Every structure has that same count, which stay whole on the slab but are arranged anew, and its energy is taken against the layer alone, as its own search arranged it, which needn't be the lowest way. What is added can squeeze the spectators into the rest of a small cell, which can cost more than on a wide face at this coverage. Only a metal atom that is added, bare or in a complex, may bond to spectators, and not if one of its ligands is their like. Any other bond to one counts as another species, and so as another step. Whether such a layer would form, or last at a process's temperature, isn't tested here. Each reactant and product is at its lowest found, in a cell of its own with the whole layer. But Ru(dmbd)(CO)3* was sought by landing the free molecule, so a lower form may lie behind a barrier. A path may pass through such a form, and the values still count from the given one.", "the_layer_alone_in_rev-vdW-DF2": {"copies_by_their_bonds": {"C to 2 Ru": 10}}, "search": "The learned potential PET-MAD began 18 scans and 40 guesses with the bonds half made, tried tops in 64 further arrangements of the spectators, and refined the lowest. A further search put DFT's top on the clean face among the spectators. Another search began from a low pose of Ru(dmbd)(CO)3* that DFT had relaxed. DFT tried only the lowest few paths, and a lower one may exist. Moves between sites, of the spectators too, are taken to be faster than the step.", "known_errors": ["Against 15 barriers of small molecules on Ru, Rh, Ir and NiAl, derived from measurements (three are those of functionals that match molecular beams, one of them RPBE), the mean absolute error was 0.41 eV (46% of the mean size) in rev-vdW-DF2, 0.50 (55%) in r²SCAN+rVV10, 0.35 (39%) in optB88-vdW and 0.16 (18%) in RPBE. On average rev-vdW-DF2 put the 7 from the gas 0.56 eV (77%) too low, the 5 splittings on the surface 0.29 eV (31%) too low and the 3 recombinations 0.28 eV (22%) too high. In rev-vdW-DF2, 29 differences between them of over 0.2 eV (0.87 on average) were 58% off, and 86% had the right sign. So rev-vdW-DF2 missed our pass mark (0.2 eV and 25%, with differences under 50% off and 85% right in sign). RPBE met it. Trends between faces are barely tested. No measured case had a halogen, a precursor or a large ligand, or was on Mo or a silicide.", "In all 26 whole reactions that were checked against tabulated enthalpies (of metal halides, carbonyls and RuO₄), all four methods put the way from the gaseous precursor to the film too far uphill, by a mean 1.6 to 1.9 eV a molecule (47% to 57% of the mean size). Their spread doesn't show this error, and how it's shared among the steps is unknown.", "That check is of clean faces. Among spectators only two values were checked, water's binding among O on Ru and CO's barrier to burning among O on Rh (with 0.44 of a layer, against the measured 0.5), and the mean absolute error was 0.18 eV (20% of the mean size) in rev-vdW-DF2, 0.33 (37%) in r²SCAN+rVV10, 0.18 (21%) in optB88-vdW and 0.27 (30%) in RPBE. These are too few for a pass.", "A lower arrangement may exist. A fragment that is no step's reactant has seldom had such a start.", "Of 161 random states and tops on covered faces, a search twice as long from another seed found one lower by over 0.1 eV for 29 (18%), by 1.12 eV at most, and only a higher one for 25. It found one for 1 of the 2 that had none.", "In 14 random cases with no spin in the narrower cells, VASP's r²SCAN+rVV10 gave the saddles' heights over their two ends within 0.008 eV of this program's on average (1.0% of their mean size), and 0.04 eV at worst."], "outcome": "On the lowest proposed path DFT found no saddle, and its products relaxed straight back to the reactants. The path may rise further, so the barrier is a lower bound for it. The top is no stationary point: DFT relaxed it with its reacting coordinates held where PET-MAD's path was highest, and with springs on any other bond within the adsorbate that was about to part.", "top_above_the_reactants_eV": {"covered": {"rev-vdW-DF2": 0.3, "r²SCAN+rVV10": 0.39, "optB88-vdW": 0.25, "RPBE": 0.16, "range": "0.23 eV, 84% of their mean size (0.14 eV without RPBE)"}, "clean": {"rev-vdW-DF2": 0.03, "r²SCAN+rVV10": -0.04, "optB88-vdW": 0.09, "RPBE": 0.25}}, "top_above_the_free_molecule_eV": {"covered": {"rev-vdW-DF2": -4.06, "r²SCAN+rVV10": -4.81, "optB88-vdW": -4.01, "RPBE": -0.14, "range": "4.67 eV, 143% of their mean size (0.80 eV without RPBE)", "signs": "agree"}, "clean": {"rev-vdW-DF2": -4.82, "r²SCAN+rVV10": -5.64, "optB88-vdW": -4.58, "RPBE": -1.64}}, "rates": {"about": "By transition-state theory, at kT/h over the highest in free energy of the top and the two sides, with no tunnelling, diffusion or count of equivalent paths. Where two fragments meet, a constant is per site, and is to be multiplied by both coverages. The adsorbate's atoms vibrate harmonically on a rigid slab, with imaginary modes and those under 50 cm⁻¹ raised to that, which understates the entropy of what is loosely bound. They leave out the layer's own vibrations and the entropy of its arrangements. The products apart have no energy here, so no rise to them is counted.", "°C": [200, 300, 400], "forward": {"rev-vdW-DF2_zero_point_change_to_the_top_eV": -0.03, "rev-vdW-DF2_prefactor_over_the_top_at_300_°C_per_s": "2.8e+12", "log10_rate_constant_per_s": {"rev-vdW-DF2": [9.5, 10.0, 10.4], "r²SCAN+rVV10": [8.6, 9.3, 9.8], "optB88-vdW": [10.0, 10.5, 10.8], "RPBE": [11.0, 11.3, 11.5], "range": [2.4, 2.0, 1.7], "range_without_RPBE": [1.4, 1.2, 1.0]}}, "from_the_gas": {"about": "Of an ideal gas that is trapped at every collision, and then either leaves or takes this step, on 15 sites a nm². It assumes a free way to where the path begins, which may be a ready hole in the layer, so the real chance may be orders of magnitude lower.", "collisions_per_site_and_s_at_10_Pa": [4900.0, 4500.0, 4100.0], "log10_chance_per_collision_if_the_way_in_is_free": {"rev-vdW-DF2": [0.0, 0.0, 0.0], "r²SCAN+rVV10": [0.0, 0.0, 0.0], "optB88-vdW": [0.0, 0.0, 0.0], "RPBE": [-6.4, -6.7, -6.9], "range": [6.4, 6.7, 6.9], "range_without_RPBE": [0.0, 0.0, 0.0]}}}, "in_rev-vdW-DF2": {"apart": {"Ru(dmbd)(CO)3*": "Ru to 5 Ru; C to 2 Ru (×2); C to 1 Ru (×2); O to 1 Ru (×2)"}, "along_the_path": {"before": {"eV_against_the_top_on_the_structures_mesh": -0.31, "parting_Ru1–O21_Å": 2.31, "bonded": "Ru to 5 Ru; C to 2 Ru; C to 1 Ru (×2); O to 1 Ru (×2); C to 3 Ru (×2)"}, "top": {"eV_against_the_top_on_the_structures_mesh": 0.0, "parting_Ru1–O21_Å": 3.22, "bonded": "Ru to 5 Ru; C to 2 Ru (×2); C to 1 Ru (×2); O to 1 Ru (×2); C to 3 Ru"}}, "at_the_top": {"bonds_to_the_slab_Å": {"Ru1–Ru(s)": [2.65, 2.65, 2.67, 2.71, 2.76], "C2–Ru(s)": [2.26, 2.34], "C5–Ru(s)": [2.21], "C18–Ru(s)": [2.07], "O19–Ru(s)": [2.3], "C20–Ru(s)": [1.92, 2.44], "C22–Ru(s)": [2.16, 2.28, 2.43], "O23–Ru(s)": [2.18]}, "own_bonds_Å": {"C2–C5": 1.45, "C5–C6": 1.51, "Ru1–C10": 2.44, "C5–C10": 1.48, "Ru1–C11": 2.21, "C10–C11": 1.42, "C10–C14": 1.51, "Ru1–C18": 2.0, "C18–O19": 1.22, "C20–O21": 1.17, "Ru1–C22": 1.99, "C22–O23": 1.24}, "bader_charge_e": -1.05, "bader_charges_e": {"Ru1": 0.47, "C2": -0.24, "C5": -0.08, "C6": 0.04, "C10": -0.06, "C11": -0.12, "C14": 0.03, "C18": 0.54, "O19": -1.09, "C20": 0.79, "O21": -1.08, "C22": 0.44, "O23": -1.07}, "work_function_eV": {"the_layer_alone": 6.59, "with_it": 5.83}, "wavenumbers_cm-1": "78i 66 79 90 109 118 146 161 166 179 186 202 221 235 244 280 289 309 330 347 361 384 389 395 404 407 422 440 446 453 487 495 558 684 709 776 867 912 931 971 979 981 998 1012 1166 1216 1295 1339 1350 1361 1384 1407 1420 1433 1445 1465 1471 1545 1868 2868 2914 2940 2988 3007 3020 3038 3055 3087 3121", "to_the_nearest_spectators_Å": ["H3–O(l) 2.45", "H15–O(l) 2.54", "C20–C(l) 2.83"], "structure_Å": "Ru1 0.00 0.00 0.70; C2 2.88 -1.61 1.68; H3 3.87 -2.04 1.93; H4 2.05 -2.26 1.96; C5 2.81 -0.21 2.04; C6 4.09 0.50 2.40; H7 4.27 0.43 3.49; H8 4.95 0.04 1.90; H9 4.08 1.57 2.15; C10 1.54 0.34 2.55; C11 0.39 -0.44 2.83; H12 0.45 -1.52 2.92; H13 -0.39 0.02 3.44; C14 1.59 1.74 3.14; H15 2.09 2.47 2.49; H16 2.17 1.69 4.08; H17 0.59 2.11 3.38; C18 -0.42 1.94 0.90; O19 -0.93 2.94 1.39; C20 -2.60 -0.91 1.22; O21 -2.63 -0.77 2.38; C22 -0.06 -1.97 0.44; O23 -0.03 -3.04 1.06; Ru(s) -0.81 1.06 -1.61; Ru(s) 0.49 -1.40 -1.56; Ru(s) -2.11 -1.21 -0.62; Ru(s) 1.25 2.11 -0.30; Ru(s) 2.49 -0.33 -0.14; Ru(s) 3.72 -2.70 -0.21; Ru(s) -0.15 4.42 -0.19; Ru(s) -4.71 -1.12 0.01; Ru(s) -0.77 -3.69 -0.88; O(l) 6.30 -2.36 2.09; O(l) 3.08 4.77 2.06; C(l) -4.73 -2.78 1.28"}}, "notes": ["Where a top lies below the reactants or the products, the barrier is only the rise to the higher of those."], "doubts": ["The barrier to getting through the layer from the gas has no estimate here, and may be what limits this step.", "Some of these results are doubtful; see the notes after them."], "notes_on_the_results": {"doubts": ["On PET-MAD 18 of 112 starts of Ru(dmbd)(CO)3* on the clean face broke up, so it may split as it lands. Its state is only the lowest that stayed whole.", "Another path has a saddle in rev-vdW-DF2, at +1.23 eV from this top."]}, "run_times": ["a search for a fragment's layers with the learned potential PET-MAD (170 atoms): 7,143 s on 16 vCPUs (AMD EPYC).", "anneals by molecular dynamics, and relaxations with a learned potential, and not DFT (120 atoms): 60 s on one shared H100.", "relaxations with a learned potential, and not DFT (120 atoms): 2 s on one shared H100.", "rev-vdW-DF2 relaxation of a slab in our DFT code, 4 runs (120 atoms): 551 to 918 s each on 16 vCPUs (AMD EPYC, Intel Xeon).", "rev-vdW-DF2 single point on a slab in our DFT code, with a search for lower electronic states, 3 runs (120 to 143 atoms): 83 to 1,564 s each on 16 vCPUs (Intel Xeon).", "a search for a fragment's poses with the learned potential PET-MAD (123 atoms): 3,363 s on 16 vCPUs (Intel Xeon).", "a search for a step's saddles with the learned potential PET-MAD, 4 runs (123 to 143 atoms): 1,294 to 3,268 s each on 16 vCPUs (AMD EPYC, Intel Xeon).", "a search for a fragment's poses among spectators with the learned potential PET-MAD (143 atoms): 1,599 s on 16 vCPUs (AMD EPYC).", "rev-vdW-DF2 search for a saddle and its ends in our DFT code, with the learned potential PET-MAD choosing the steps, 2 runs (143 atoms): 3,448 to 5,619 s each on 16 vCPUs (AMD EPYC, Intel Xeon).", "r²SCAN+rVV10 single point on a slab in our DFT code, with a search for lower electronic states, 2 runs (120 to 143 atoms): 502 to 1,995 s each on 16 vCPUs (Intel Xeon).", "optB88-vdW single point on a slab in our DFT code, with a search for lower electronic states, 2 runs (120 to 143 atoms): 149 to 231 s each on 16 vCPUs (Intel Xeon).", "RPBE single point on a slab in our DFT code, with a search for lower electronic states, 2 runs (120 to 143 atoms): 59 to 268 s each on 16 vCPUs (AMD EPYC, Intel Xeon).", "rev-vdW-DF2 force constants of an adsorbate by finite differences in our DFT code, 4 runs (143 atoms): 1,807 to 5,216 s each on 16 vCPUs (AMD EPYC, Intel Xeon)."]}